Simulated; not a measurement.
{"formula": "Mg8Rh2Ir", "space_group": "C2/m", "property": "relaxed structure and formation energy", "method": {"name": "r²SCAN", "program": "dft", "known_error": "On alloys and other crystals with few anions or none in our tests, it missed measured formation enthalpies by 0.05 eV per atom and volumes by 1.5% on average. Its competing phases and elements may have used any of our builds. Put on one zero, their energies agreed within 0.13 meV per atom in nine of ten, but about one magnetic run in fifty ended in another state."}, "notes": ["A learned potential took the relaxation's first steps, and DFT finished it. No distortion of lower symmetry was looked for, except any that an order of spins or orbitals brings, so the crystal may be unstable against one.", "The values with spin–orbit coupling rest on a further run, with no atom moved. All the others leave it out.", "The hull is built from a list of measured and predicted phases of these elements, in the same method. Most of those were relaxed by a learned potential and then loosely by DFT, which in a few left the potential's cell as it was.", "In our tests the cohesive energies of 22 transition metals missed by 0.4 eV per atom on average, and a compound carries its elements' errors in proportion.", "The states at the Fermi level are averaged over about 0.1 eV.", "A label such as Mg1 counts that element's sites, in the structure's order.", "The formation energy is relative to hcp Mg, fcc Rh and fcc Ir.", "Our list of phases has no other structure of this formula, so none was compared."], "structure": {"cell": {"a": 13.839, "b": 4.454, "c": 6.948, "beta": 118.31}, "sites": [["Mg", "4i", 0.1202, 0, 0.4427], ["Mg", "4i", 0.172, 0, 0.9097], ["Mg", "4i", 0.3532, 0, 0.8007], ["Mg", "4i", 0.4667, 0, 0.2746], ["Rh", "4i", 0.2886, 0, 0.3439], ["Ir", "2a", 0, 0, 0]], "relaxed_in": "r²SCAN", "before_relaxation": {"source": "a calculated one from the Alexandria database", "space_group": "C2/m", "cell": {"a": 14.04, "b": 4.478, "c": 6.958, "beta": 117.9}, "sites": [["Mg", "4i", 0.1221, 0, 0.44], ["Mg", "4i", 0.1701, 0, 0.9057], ["Mg", "4i", 0.3508, 0, 0.8009], ["Mg", "4i", 0.4702, 0, 0.2745], ["Rh", "4i", 0.2927, 0, 0.3417], ["Ir", "2a", 0, 0, 0]]}}, "values": {"formation_energy_eV_per_atom": -0.339, "energy_above_hull_meV_per_atom": 30, "cohesive_energy_eV_per_atom": 3.22, "band_gap_eV": 0.0, "states_at_fermi_level_per_eV_per_atom": 0.31, "unenhanced_sommerfeld_coefficient_mJ_per_K2_per_mol_of_atoms": 0.73, "density_g_per_cm3": 5.22, "volume_Å3_per_atom": 17.14, "magnetic_order": "none", "formation_energy_with_spin_orbit_eV_per_atom": -0.333, "band_gap_with_spin_orbit_eV": 0.0, "states_at_fermi_level_with_spin_orbit_per_eV_per_atom": 0.31, "dimensions_of_bonding": 3, "is_polar": false, "nearest_neighbours_Å": {"Mg–Rh": 2.64, "Mg–Ir": 2.72, "Mg–Mg": 2.78}, "neighbours": {"Mg1": "3 Rh (2 at 2.64 and 1 at 2.72 Å), 1 Ir at 2.72 Å and 6 Mg at 2.91 to 3.00 Å", "Mg2": "3 Rh (1 at 2.66 and 2 at 3.05 Å), 1 Ir at 2.73 Å and 8 Mg at 2.82 to 3.13 Å [distorted cuboctahedron]", "Mg3": "8 Mg at 2.78 to 3.13 Å, 3 Rh (2 at 2.82 and 1 at 2.86 Å) and 2 Ir at 2.89 Å", "Mg4": "2 Rh at 2.73 and 3.16 Å, 7 Mg at 2.78 to 2.91 Å and 2 Ir at 3.11 Å", "Rh": "11 Mg at 2.64 to 3.16 Å", "Ir": "12 Mg at 2.72 to 3.11 Å"}, "shortest_distances_of_other_pairs_Å": {"Rh–Ir": 3.55, "Rh–Rh": 3.6}, "lowest_mixture_of_other_formulas": [{"formula": "Mg2Rh", "space_group": "I4/mmm", "share_of_atoms": 0.482, "formation_energy_eV_per_atom": -0.429, "structure_is_from": "the Materials Project"}, {"formula": "Mg3Ir", "space_group": "P6_3cm", "share_of_atoms": 0.364, "formation_energy_eV_per_atom": -0.35, "structure_is_from": "the Materials Project"}, {"formula": "Mg44Rh7", "space_group": "F-43m", "share_of_atoms": 0.154, "formation_energy_eV_per_atom": -0.228, "structure_is_from": "the Materials Project"}], "energy_above_that_mixture_meV_per_atom": 30}, "notes_on_the_results": {"notes": ["No moments survive from a start with parallel spins."]}, "run_times": {"relaxation_and_ground_state": ["The learned potential PET-MAD, first guess at the structure, which DFT may not use (11 atoms): 10 s on 4 vCPUs (AMD EPYC).", "r²SCAN single point, 2 runs (11 atoms): 13 s (200 k-points, light settings) and 14 s (48 k-points, spin-polarised) on 4 vCPUs (AMD EPYC).", "r²SCAN single point, 2 runs (11 atoms): 9 s (480 k-points) and 9 s (200 k-points, spin-polarised, light settings) on 16 vCPUs (AMD EPYC).", "r²SCAN relaxation, 2 runs (11 atoms): 16 s (480 k-points, 5 steps) and 17 s (192 k-points, 6 steps) on 16 vCPUs (AMD EPYC).", "r²SCAN single point with band energies (11 atoms, 240 k-points, bands at 368 k-points): 13 s on 16 vCPUs (AMD EPYC).", "r²SCAN single point with density of states (11 atoms, 135 k-points, 1,080-point k-mesh for the density of states): 9 s on 16 vCPUs (AMD EPYC).", "r²SCAN+SOC single point with density of states (11 atoms, 135 k-points, 1,080-point k-mesh for the density of states): 31 s on 16 vCPUs (AMD EPYC).", "Together these used 30 vCPU-minutes."]}}